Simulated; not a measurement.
{"formula": "Rb2Cd3Cl8", "space_group": "C2/m", "property": "spin–orbit splittings at the band edges", "method": {"name": "r²SCAN with spin–orbit coupling", "program": "dft", "known_error": "In our tests on 11 semiconductors with no atom heavier than tellurium, r²SCAN's split-off energies were typically 5% under the measured ones (in Carrier and Wei, arXiv:cond-mat/0403409), while its gaps are usually too narrow, and its spin splittings have had only one test against measurement (Sakano et al., arXiv:1205.3005)."}, "notes": ["The bands, and so the gap, were made self-consistent with spin–orbit coupling, with no atom moved.", "The crystal has an inversion, which with time reversal keeps every level twofold, so no band's spins are split.", "Coordinates of k are in the reciprocal axes of the conventional cell.", "The remaining notes are on the crystal's structure and ground state.", "The gap of a halide in r²SCAN+rVV10 is typically 25 to 35% too narrow, by our tests."], "structure": {"cell": {"a": 15.538, "b": 7.809, "c": 6.774, "beta": 107.77}, "sites": [["Rb", "4i", 0.2641, 0, 0.8301], ["Cd", "2a", 0, 0, 0], ["Cd", "4h", 0, 0.2595, 0.5], ["Cl", "4i", 0.0979, 0, 0.4015], ["Cl", "4i", 0.3909, 0, 0.5401], ["Cl", "8j", 0.0963, 0.2323, 0.8898]], "relaxed_in": "r²SCAN+rVV10", "starting_structure": "a calculated one from the Open Quantum Materials Database"}, "values": {"r²SCAN_gap_without_the_coupling_eV": 4.34, "r²SCAN_gap_with_the_coupling_eV": 4.33, "valence_top_at": "zone-boundary point k = (0, 0, 0.5)", "conduction_bottom_at": "Γ", "valence_spin_splitting_meV": 0, "valence_spin_splitting_coefficient_α_eV_Å": 0, "conduction_spin_splitting_meV": 0, "conduction_spin_splitting_coefficient_α_eV_Å": 0}, "ground_state": {"method": "r²SCAN+rVV10", "program": "dft", "energy_above_hull_meV_per_atom": 34, "magnetic_order": "none"}, "notes_on_the_results": {"notes": ["Without the coupling, neither edge is a threefold level that lies clear of the other bands, so no split-off energy is given."]}, "run_times": {"this_property": ["r²SCAN single point (13 atoms, 30 k-points): 12 s on 4 vCPUs (Intel Xeon).", "r²SCAN single point (13 atoms, 120 k-points): 14 s on 16 vCPUs (Intel Xeon).", "r²SCAN single point with band energies (13 atoms, 30 k-points, bands at 79 k-points): 24 s on 16 vCPUs (Intel Xeon).", "r²SCAN single point with band energies (13 atoms, 30 k-points, bands at 26 k-points): 19 s on 4 vCPUs (Intel Xeon).", "r²SCAN+SOC single point with band energies (13 atoms, 30 k-points, with a search for the band edges over many further k-points): 23 s on 16 vCPUs (Intel Xeon).", "Together these used 18 vCPU-minutes."]}}